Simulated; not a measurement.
{"formula": "BP", "space_group": "F-43m", "property": "a structure, formation energy and energy above competing phases from up to four learned potentials", "method": {"name": "a look by learned potentials, starting from the crystal as relaxed in r²SCAN", "program": "UPET 0.3.1; MACE 0.3.16; ASE 3.30", "run_in": "the learned potential PET-MAD", "as_run": ["Learned potentials relaxed the crystal again, with its symmetry kept, so the structure and all values here come from their relaxations and not from DFT's. They give no moments and no gap. This is PET-MAD's structure."], "in_general": "Up to four learned potentials, and not DFT, relax the crystal, its elements and its likeliest competing phases: PET-MAD 1.6 and PET-OMATPES, which learned r²SCAN, and PET-OMat and MACE-MPA-0, which learned PBE. The first that suits it gives the values. None has dispersion or tells magnetic orders apart. For nine in ten dense, nonmagnetic crystals, volume was within 1% of r²SCAN's, and energy above competing phases within 25 meV per atom. ASE relaxes each structure, and our own scripts compare their energies. A gas is taken as a solid, with a fixed correction to r²SCAN's gas in the potentials that learned that functional."}, "notes": ["potential | learned from | space group | volume (Å³ per atom) | formation energy (eV per atom) | height above the lowest mixture (meV per atom) | height above the formula's lowest other listed structure (meV per atom)", "Fixed settings of the potentials' relaxations of a crystal and its competing phases, unless a run says otherwise: BFGS moves the atoms and the cell together, in steps of up to 0.15 Å, until the forces are under 0.003 eV/Å or ten energies in a row lie within 0.04 meV per atom. It stops after 300 steps, or fewer in a cell of over 20 atoms, and has then settled only if its energy moved by under 2 meV per atom in the last fifth of those steps."], "values": {"volume_in_a_learned_potential_at_its_own_relaxed_structure_in_Å³_per_atom": 11.7, "formation_energy_in_a_learned_potential_at_its_own_relaxed_structures_in_eV_per_atom": -0.498, "energy_above_competing_phases_in_a_learned_potential_at_its_own_relaxed_structures_in_meV_per_atom": -301}, "structure": {"cell": {"a": 4.537}, "sites": [["B", "4a", 0, 0, 0], ["P", "4c", 0.25, 0.25, 0.25]], "relaxed_in": "r²SCAN", "starting_structure": "a measured one from the Crystallography Open Database"}, "notes_on_the_results": {"notes": ["Learned potentials relaxed the crystal again, with its symmetry kept, so the structure and all values here come from their relaxations and not from DFT's. They give no moments and no gap. This is PET-MAD's structure.", "Relaxed BP: space group F-43m, 2 atoms in the primitive cell, 11.70 Å³ per atom, 2.97 g/cm³", "{\"group\": \"F-43m\", \"cell\": {\"a\": 4.54}, \"sites\": [[\"B\", \"4a\", 0, 0, 0], [\"P\", \"4c\", 0.25, 0.25, 0.25]]}", "Neighbours: B has 4 P at 1.97 Å. P has 4 B at 1.97 Å.", "PET-MAD | r²SCAN | F-43m | 11.70 | −0.498 | −301 | −25", "PET-OMATPES | r²SCAN | F-43m | 11.62 | −0.497 | −305 | −21", "PET-OMat | PBE | F-43m | 11.74 | −0.422 | −267 | −14", "MACE-MPA-0 | PBE | F-43m | 11.61 | −0.414 | −303 | −15", "Each potential's energies are on its own scale. It relaxed the elements too, and the listed phases that were likeliest to compete: one compound of another formula and one other structure of this formula. In PET-MAD the energy above these competing phases is −301 meV per atom, which is the height above the mixture.", "In each potential, the lowest mixture is 58% B₆P (from the Materials Project, space group R-3m) and 42% elemental P (space group Cmce), by atoms. In each potential, the formula's lowest other listed structure is BP (from the Materials Project, space group P6_3mc).", "Relaxing the crystal took 2 steps in PET-MAD, 2 steps in PET-OMATPES (from PET-MAD's result), 2 steps in PET-OMat and 2 steps in MACE-MPA-0."]}, "run_times": {"this_calculation": ["The learned potentials MACE-MPA-0, PET-MAD, PET-OMat and PET-OMATPES, relaxation in each, 7 runs: from 17 s (2 atoms) to 28 s (14 atoms) on 4 vCPUs (AMD EPYC), summing to 2.7 min."]}}